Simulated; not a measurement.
{"subject": "A step of wet etching: the Si–O bond of Si(OH)₂F–OSiH₃, attacked in water by HF with acetic acid, with 3 further water molecules", "context": "The cluster is a free molecule that stands for one site of SiO₂, with no lattice to hold it. The etchant is met in HF diluted with acetic acid. Clusters and etchants are crossed systematically, so this needn't be a workable etch, and one step's rate isn't a film's etch rate.", "cluster_smiles": "O[Si:1](O)(F)[O:2][SiH3]", "etchant_smiles": "[FH:3].CC(O)=O", "numbered_atoms": "1 is the centre, 2 leaves it, and 3 or an atom like it attacks. Protons on N, O, S and halogens are free to move, so the names are of the starting forms.", "total_charge": 0, "method": {"search": "A learned potential (OrbMol-v2), with a correction for the solvent that we fitted to DFT, searched at random for the complexes, intermediates and saddles, with protons passing directly or by way of the other molecules. It kept only paths on which the named etchant breaks the named bond, though a water may bind the centre too, and which leave the cluster's other bonds whole. So an attack by another of the molecules, on another bond or on a capping group may be faster. Most of that search ran on a quicker network that we taught to copy the potential, which then refined the lowest. All structures are closed shells, so no path by way of radicals, or of the solid's own electrons and holes, was searched.", "structures_and_vibrations": "B3LYP-D4 in PySCF, in a C-PCM continuum of water with SMD's radii (but at least 2 Å for metals), then converged the lowest candidates, followed each saddle downhill to both its ends by relaxations in short steps, and gave the vibrations, by differences of its forces. Its basis is def2-SVP on H to F, and def2-TZVP on heavier atoms without the main groups' f functions, with diffuse functions on N, chalcogens and halogens. Every structure, vibration and energy here is from DFT or beyond. ", "energies": "Final energies are single points by PySCF, in the def2-TZVPD basis with density fitting, in SMD's continuum of water at 25 °C, with SMD18's radii for Br and I and at least 2 Å for each metal. Elements past Kr have def2's scalar-relativistic core potentials, and there is no other relativity, no spin–orbit coupling and no counterpoise correction. The second continuum is C-PCM, with 1.2 times the van der Waals radii (1.32 Å for H, and at least 2.4 Å for metals) and no surface tensions. The values in a vacuum are on the same structures. There most ions with two or more negative charges don't bind their last electrons, which only the basis holds in. CCSD(T) is a composite estimate of its basis limit in a vacuum, with ωB97M-V's solvation energy added: Hartree–Fock in quadruple zeta, MP2's correlation extrapolated from triple and quadruple zeta (both by PySCF), and Psi4's DLPNO-CCSD(T) less its local MP2 in triple zeta, with its normal cut-offs, but for a tight one on pairs and looser ones on triples. The bases are jun-cc-pV(n+d)Z for H, B to F and Al to Cl, cc-pwCVnZ for the d block, and aug-cc-pwCVnZ less its highest diffuse shell for the heavier p block, with core potentials from Cu on. The d block's outer cores and the heavier p block's d shells are correlated, and other cores are frozen. On 14 small reactions of ours, the local approximation was 0.014 eV (0.6% of their mean size) from canonical CCSD(T) on average, and at most 0.04 eV (3%), and bound every complex a little too weakly.", "charges_and_bond_orders": "Charges, Wiberg's bond orders (both in intrinsic atomic orbitals) and frontier levels are ωB97M-V's in SMD. Atoms are numbered by their lines in that point's own structure, and angles are in degrees.", "free_energies": "A free energy adds to each method's energy the zero-point and thermal terms of a rigid rotor and harmonic oscillator, with Grimme's free-rotor entropy for soft modes, at 1 mol/L. Each state is the lowest arrangement that was found for it, with no symmetry number or entropy of conformers, so values are for one bond. Changes of conformer and of hydrogen bonds, the moves of protons away from an intermediate's centre or within the reactants' and products' complexes, and a metal's uptake of water are all taken to be fast.", "barriers_and_rates": "The barrier is the largest rise in free energy along the path, from the separate reactants, their complex, or any intermediate that is reached before that rise's top. B3LYP-D4, with estimated thermal terms, judges which minima off the path are so reached. But where such a minimum seemed deep enough to raise the barrier, and its way in lay within about 30 kJ/mol of that top, ωB97M-V at 25 °C settles it for all methods. Every method's barrier is along the path that is lowest by ωB97M-V, which needn't be its own lowest. Rates are Eyring's, with no tunnelling or recrossing. The continuum is that of pure water at 25 °C at every temperature, which is a rough stand-in for a hot or concentrated bath, and its own entropy is counted in the energy. Bringing molecules together costs a gas's entropy here, so a barrier from the separate reactants probably grows too fast with temperature, by roughly 15 kJ/mol in 100 K, and these rates give no reliable activation energy."}, "known_errors": "These calculations missed their check against measurements, in every method. On 31 measured rates of molecules in water, ωB97M-V's barriers are 13 kJ/mol (17%) off on average, which is over a hundredfold in rate. It orders 49 of 53 clearly different pairs of molecules' rates rightly, but its differences are about as far off as the measured ones are large. Against 19 etch rates of Si, Ge and their compounds, each taken as one site's barrier, it's 27 kJ/mol (30%) off, and orders only 16 of 21 clear pairs rightly, so it doesn't predict selectivities. Its 22 activation energies are 30 kJ/mol (51%) too low on average. No molecule tested an oxidation, fluoride's attack on Si, or any bond of Si or Ge but Si–O, and nothing tested HfO₂, ZrO₂, a low-k film or any III–V compound but AlN. For Si–O bonds, ωB97M-V's barriers are 13 kJ/mol (19%) too high on average for four methylsiloxanes with H₃O⁺ and OH⁻, but 30 (30%) too low against six etch rates of silica. In our own tests, three new searches in place of the one, with an earlier and less thorough way of following them up, moved 102 barriers by 4 kJ/mol (6%) on average, 13 of them by over 10, and by at most 26. Converging and vibrating the structures again in a triple-zeta basis on every atom moved 21 smaller cases' barriers by 1.2 kJ/mol (1.4%) on average, and by at most 4. The forces leave out the grid's response. Adding it, on a finer grid, moved 34 structures' free energies by 0.3 kJ/mol on average (0.4% of a typical barrier), and by at most 3.", "separate_reactants": {"about": "The zero of every level is the cluster alone at 1 mol/L, and the etchant together with its waters at 1 mol/L, each in the continuum. That leaves out the coming together of C₂H₄O₂ and HF from a dilute bath, whose free energy is +5 kJ/mol by ωB97M-V at 1 mol/L, from three waters round each.", "cluster": {"centre": "Si2", "centre's_charge": 2.03, "centre's_neighbours": [{"atoms": "Si2–O5", "group": "O(Si), which leaves", "length_ang": 1.601, "bond_order": 0.75, "charge": -1.02, "hydrogen_bonds_accepted": 0}, {"atoms": "Si2–O1", "group": "OH", "length_ang": 1.622, "bond_order": 0.77, "charge": -0.91, "hydrogen_bonds_accepted": 0, "angle_from_the_leaving_atom": 113}, {"atoms": "Si2–O3", "group": "OH", "length_ang": 1.62, "bond_order": 0.77, "charge": -0.91, "hydrogen_bonds_accepted": 0, "angle_from_the_leaving_atom": 109}, {"atoms": "Si2–F4", "group": "F", "length_ang": 1.611, "bond_order": 0.62, "charge": -0.59, "hydrogen_bonds_accepted": 0, "angle_from_the_leaving_atom": 107}], "highest_filled_eV": -11.373, "lowest_empty_eV": 0.613, "imaginary_modes_counted_as_real_per_cm": ["38i"]}, "etchant_with_its_waters": {"molecules": "C₂H₄O₂ + HF + 3 H₂O", "highest_filled_eV": -10.749}}, "mechanism": "associative: the centre takes a new group, and the bond breaks afterwards", "lowest_path_found": [{"point": "the reactants' complex", "molecules": "Si₂H₅O₃F + C₂H₄O₂ + HF + 3 H₂O", "free_energy_at_25_C_kJ_per_mol": {"ωB97M-V": 11.9, "PBE0-D3(BJ)": 8.1, "r²SCAN-D4": 7.4, "LC-ωPBE-D3(BJ)": 10.6, "ωB97M-V in C-PCM": 17.6}, "energy_without_thermal_terms_by_ωB97M-V_kJ_per_mol": -46.4, "centre": "Si2", "centre's_charge": 2.0, "centre's_neighbours": [{"atoms": "Si2–O5", "group": "O(Si), which leaves", "length_ang": 1.613, "bond_order": 0.73, "charge": -1.02, "hydrogen_bonds_accepted": 0}, {"atoms": "Si2–O1", "group": "OH", "length_ang": 1.617, "bond_order": 0.79, "charge": -0.93, "hydrogen_bonds_accepted": 0, "angle_from_the_leaving_atom": 110}, {"atoms": "Si2–O3", "group": "OH", "length_ang": 1.615, "bond_order": 0.79, "charge": -0.94, "hydrogen_bonds_accepted": 0, "angle_from_the_leaving_atom": 114}, {"atoms": "Si2–F4", "group": "F", "length_ang": 1.614, "bond_order": 0.61, "charge": -0.59, "hydrogen_bonds_accepted": 0, "angle_from_the_leaving_atom": 107}]}, {"point": "saddle 1", "what": "Between the two ends of its descents, Si2–F7 forms.", "unstable_mode_per_cm": "135i", "that_mode_mostly_changes": ["Si2–F7"], "free_energy_at_25_C_kJ_per_mol": {"ωB97M-V": 42.2, "PBE0-D3(BJ)": 42.1, "r²SCAN-D4": 32.3, "LC-ωPBE-D3(BJ)": 45.6, "ωB97M-V in C-PCM": 51.5}, "energy_without_thermal_terms_by_ωB97M-V_kJ_per_mol": -29.5, "centre": "Si2", "centre's_charge": 1.97, "centre's_neighbours": [{"atoms": "Si2–O5", "group": "O(Si), which leaves", "length_ang": 1.618, "bond_order": 0.75, "charge": -1.01, "hydrogen_bonds_accepted": 0}, {"atoms": "Si2–O1", "group": "OH", "length_ang": 1.646, "bond_order": 0.73, "charge": -0.89, "hydrogen_bonds_accepted": 1, "angle_from_the_leaving_atom": 118}, {"atoms": "Si2–O3", "group": "OH", "length_ang": 1.637, "bond_order": 0.73, "charge": -0.88, "hydrogen_bonds_accepted": 1, "angle_from_the_leaving_atom": 117}, {"atoms": "Si2–F4", "group": "F", "length_ang": 1.625, "bond_order": 0.59, "charge": -0.61, "hydrogen_bonds_accepted": 0, "angle_from_the_leaving_atom": 102}, {"atoms": "Si2–F7", "group": "F", "length_ang": 2.378, "bond_order": 0.14, "charge": -0.66, "hydrogen_bonds_accepted": 1, "angle_from_the_leaving_atom": 80}]}, {"point": "intermediate 1", "what": "an adduct", "molecules": "Si₂H₅O₃F₂⁻ + C₂H₄O₂ + H₃O⁺ + 2 H₂O", "free_energy_at_25_C_kJ_per_mol": {"ωB97M-V": 14.0, "PBE0-D3(BJ)": 16.5, "r²SCAN-D4": 8.6, "LC-ωPBE-D3(BJ)": 16.1, "ωB97M-V in C-PCM": 21.1}, "energy_without_thermal_terms_by_ωB97M-V_kJ_per_mol": -59.5, "centre": "Si2", "centre's_charge": 1.96, "centre's_neighbours": [{"atoms": "Si2–O5", "group": "O(Si), which leaves", "length_ang": 1.656, "bond_order": 0.69, "charge": -1.02, "hydrogen_bonds_accepted": 0}, {"atoms": "Si2–O1", "group": "OH", "length_ang": 1.687, "bond_order": 0.65, "charge": -0.85, "hydrogen_bonds_accepted": 1, "angle_from_the_leaving_atom": 119}, {"atoms": "Si2–O3", "group": "OH", "length_ang": 1.676, "bond_order": 0.69, "charge": -0.88, "hydrogen_bonds_accepted": 1, "angle_from_the_leaving_atom": 120}, {"atoms": "Si2–F4", "group": "F", "length_ang": 1.705, "bond_order": 0.51, "charge": -0.65, "hydrogen_bonds_accepted": 0, "angle_from_the_leaving_atom": 92}, {"atoms": "Si2–F7", "group": "F", "length_ang": 1.742, "bond_order": 0.44, "charge": -0.61, "hydrogen_bonds_accepted": 1, "angle_from_the_leaving_atom": 92}]}, {"point": "saddle 2", "what": "Between the two ends of its descents, H20 moves from O12 to O5.", "unstable_mode_per_cm": "544i", "that_mode_mostly_changes": ["O5–H20", "O12–H20"], "free_energy_at_25_C_kJ_per_mol": {"ωB97M-V": 29.7, "PBE0-D3(BJ)": 29.6, "r²SCAN-D4": 21.2, "LC-ωPBE-D3(BJ)": 29.0, "ωB97M-V in C-PCM": 38.3}, "energy_without_thermal_terms_by_ωB97M-V_kJ_per_mol": -38.1, "centre": "Si2", "centre's_charge": 1.97, "centre's_neighbours": [{"atoms": "Si2–O5", "group": "O(Si), which leaves", "length_ang": 1.838, "bond_order": 0.44, "charge": -0.92, "hydrogen_bonds_accepted": 1}, {"atoms": "Si2–O1", "group": "OH", "length_ang": 1.663, "bond_order": 0.71, "charge": -0.91, "hydrogen_bonds_accepted": 0, "angle_from_the_leaving_atom": 87}, {"atoms": "Si2–O3", "group": "OH", "length_ang": 1.66, "bond_order": 0.71, "charge": -0.9, "hydrogen_bonds_accepted": 1, "angle_from_the_leaving_atom": 92}, {"atoms": "Si2–F4", "group": "F", "length_ang": 1.692, "bond_order": 0.52, "charge": -0.64, "hydrogen_bonds_accepted": 0, "angle_from_the_leaving_atom": 177}, {"atoms": "Si2–F7", "group": "F", "length_ang": 1.639, "bond_order": 0.59, "charge": -0.6, "hydrogen_bonds_accepted": 0, "angle_from_the_leaving_atom": 87}], "other_changing_bonds": [{"atoms": "O5–H20", "length_ang": 1.217, "bond_order": 0.4}, {"atoms": "O12–H20", "length_ang": 1.198, "bond_order": 0.43}]}, {"point": "intermediate 2", "what": "an adduct", "molecules": "Si₂H₆O₃F₂ + C₂H₄O₂ + 3 H₂O", "free_energy_at_25_C_kJ_per_mol": {"ωB97M-V": 28.6, "PBE0-D3(BJ)": 32.1, "r²SCAN-D4": 25.8, "LC-ωPBE-D3(BJ)": 30.6, "ωB97M-V in C-PCM": 34.2}, "energy_without_thermal_terms_by_ωB97M-V_kJ_per_mol": -43.9, "centre": "Si2", "centre's_charge": 1.98, "centre's_neighbours": [{"atoms": "Si2–O5", "group": "OH(Si), which leaves", "length_ang": 1.907, "bond_order": 0.38, "charge": -0.86, "hydrogen_bonds_accepted": 0}, {"atoms": "Si2–O1", "group": "OH", "length_ang": 1.655, "bond_order": 0.72, "charge": -0.9, "hydrogen_bonds_accepted": 0, "angle_from_the_leaving_atom": 84}, {"atoms": "Si2–O3", "group": "OH", "length_ang": 1.65, "bond_order": 0.72, "charge": -0.9, "hydrogen_bonds_accepted": 1, "angle_from_the_leaving_atom": 90}, {"atoms": "Si2–F4", "group": "F", "length_ang": 1.675, "bond_order": 0.54, "charge": -0.63, "hydrogen_bonds_accepted": 0, "angle_from_the_leaving_atom": 177}, {"atoms": "Si2–F7", "group": "F", "length_ang": 1.63, "bond_order": 0.6, "charge": -0.6, "hydrogen_bonds_accepted": 0, "angle_from_the_leaving_atom": 86}]}, {"point": "saddle 3", "what": "Between the two ends of its descents, Si2–O5 breaks.", "unstable_mode_per_cm": "132i", "that_mode_mostly_changes": ["Si2–O5"], "free_energy_at_25_C_kJ_per_mol": {"ωB97M-V": 29.4, "PBE0-D3(BJ)": 37.1, "r²SCAN-D4": 29.3, "LC-ωPBE-D3(BJ)": 36.4, "ωB97M-V in C-PCM": 31.8}, "energy_without_thermal_terms_by_ωB97M-V_kJ_per_mol": -32.8, "centre": "Si2", "centre's_charge": 1.99, "centre's_neighbours": [{"atoms": "Si2–O5", "group": "OH(Si), which leaves", "length_ang": 2.217, "bond_order": 0.23, "charge": -0.86, "hydrogen_bonds_accepted": 0}, {"atoms": "Si2–O1", "group": "OH", "length_ang": 1.633, "bond_order": 0.75, "charge": -0.9, "hydrogen_bonds_accepted": 1, "angle_from_the_leaving_atom": 81}, {"atoms": "Si2–O3", "group": "OH", "length_ang": 1.618, "bond_order": 0.8, "charge": -0.93, "hydrogen_bonds_accepted": 0, "angle_from_the_leaving_atom": 86}, {"atoms": "Si2–F4", "group": "F", "length_ang": 1.644, "bond_order": 0.57, "charge": -0.62, "hydrogen_bonds_accepted": 0, "angle_from_the_leaving_atom": 174}, {"atoms": "Si2–F7", "group": "F", "length_ang": 1.621, "bond_order": 0.6, "charge": -0.58, "hydrogen_bonds_accepted": 0, "angle_from_the_leaving_atom": 79}]}, {"point": "the products' complex", "molecules": "SiH₂O₂F₂ + C₂H₄O₂ + SiH₄O + 3 H₂O", "free_energy_at_25_C_kJ_per_mol": {"ωB97M-V": 17.1, "PBE0-D3(BJ)": 13.2, "r²SCAN-D4": 10.1, "LC-ωPBE-D3(BJ)": 20.9, "ωB97M-V in C-PCM": 24.7}, "energy_without_thermal_terms_by_ωB97M-V_kJ_per_mol": -47.7, "centre": "Si2", "centre's_charge": 2.06, "centre's_neighbours": [{"atoms": "Si2–O5", "group": "OH(Si), which leaves", "length_ang": 3.737, "bond_order": 0, "charge": -0.87, "hydrogen_bonds_accepted": 2}, {"atoms": "Si2–O1", "group": "OH", "length_ang": 1.605, "bond_order": 0.8, "charge": -0.93, "hydrogen_bonds_accepted": 1}, {"atoms": "Si2–O3", "group": "OH", "length_ang": 1.601, "bond_order": 0.82, "charge": -0.93, "hydrogen_bonds_accepted": 0}, {"atoms": "Si2–F4", "group": "F", "length_ang": 1.601, "bond_order": 0.63, "charge": -0.58, "hydrogen_bonds_accepted": 0}, {"atoms": "Si2–F7", "group": "F", "length_ang": 1.606, "bond_order": 0.63, "charge": -0.58, "hydrogen_bonds_accepted": 0}]}], "barrier": {"at_25_C_kJ_per_mol": {"ωB97M-V": 42.2, "PBE0-D3(BJ)": 42.1, "r²SCAN-D4": 32.3, "LC-ωPBE-D3(BJ)": 45.6, "ωB97M-V in C-PCM": 51.5}, "range_over_the_methods_kJ_per_mol": 19.2, "that_range_as_percent_of_ωB97M-V's_barrier": 46, "by_ωB97M-V_it_runs": "from the separate reactants to saddle 1", "its_parts_by_ωB97M-V_kJ_per_mol": {"energy_in_a_vacuum": -20.6, "the_continuum": -8.9, "zero_point_energy": 11.6, "thermal_enthalpy": -3.9, "minus_T_times_entropy": 64.0}, "the_same_rise_by_the_structures'_B3LYP-D4_kJ_per_mol": 38.2}, "rates": [{"celsius": 25, "barrier_by_ωB97M-V_kJ_per_mol": 42.2, "log10_of_the_rate_per_second_with_1_mol_per_L_of_etchant_with_its_parts_together": {"ωB97M-V": 5.4, "PBE0-D3(BJ)": 5.4, "r²SCAN-D4": 7.1, "LC-ωPBE-D3(BJ)": 4.8, "ωB97M-V in C-PCM": 3.8}}, {"celsius": 80, "barrier_by_ωB97M-V_kJ_per_mol": 54.0, "log10_of_the_rate_per_second_with_1_mol_per_L_of_etchant_with_its_parts_together": {"ωB97M-V": 4.9, "PBE0-D3(BJ)": 4.9, "r²SCAN-D4": 6.3, "LC-ωPBE-D3(BJ)": 4.4, "ωB97M-V in C-PCM": 3.5}}], "ways_into_side_wells": [{"from": "the reactants' complex", "to": "an adduct", "point": "saddle 4", "what": "Between the two ends of its descents, Si2–F7 forms, H20 moves from F7 to O11 and H24 moves from O10 to O3.", "unstable_mode_per_cm": "271i", "that_mode_mostly_changes": ["F7–H20", "Si2–F7", "O11–H20"], "free_energy_at_25_C_kJ_per_mol": {"ωB97M-V": 50.4, "PBE0-D3(BJ)": 54.5, "r²SCAN-D4": 46.0, "LC-ωPBE-D3(BJ)": 53.8, "ωB97M-V in C-PCM": 59.6}, "energy_without_thermal_terms_by_ωB97M-V_kJ_per_mol": -8.7, "centre": "Si2", "centre's_charge": 1.97, "centre's_neighbours": [{"atoms": "Si2–O5", "group": "O(Si), which leaves", "length_ang": 1.637, "bond_order": 0.7, "charge": -1.01, "hydrogen_bonds_accepted": 1}, {"atoms": "Si2–O1", "group": "OH", "length_ang": 1.633, "bond_order": 0.78, "charge": -0.9, "hydrogen_bonds_accepted": 0, "angle_from_the_leaving_atom": 120}, {"atoms": "Si2–O3", "group": "OH", "length_ang": 1.65, "bond_order": 0.7, "charge": -0.87, "hydrogen_bonds_accepted": 1, "angle_from_the_leaving_atom": 115}, {"atoms": "Si2–F4", "group": "F", "length_ang": 1.639, "bond_order": 0.57, "charge": -0.61, "hydrogen_bonds_accepted": 0, "angle_from_the_leaving_atom": 98}, {"atoms": "Si2–F7", "group": "F", "length_ang": 2.196, "bond_order": 0.2, "charge": -0.58, "hydrogen_bonds_accepted": 1, "angle_from_the_leaving_atom": 83}], "other_changing_bonds": [{"atoms": "O3–H24", "length_ang": 1.498, "bond_order": 0.19}, {"atoms": "F7–H20", "length_ang": 1.202, "bond_order": 0.34}, {"atoms": "O10–H24", "length_ang": 1.038, "bond_order": 0.63}, {"atoms": "O11–H20", "length_ang": 1.148, "bond_order": 0.47}]}], "net_reaction": {"about": "That bond's reaction with the neutral reagent, between separate molecules in the continuum with no explicit water, each at 1 mol/L but for water, which is pure. Against eight measured equilibria, ωB97M-V's net reactions are 28 kJ/mol (109%) too favourable for the four in which HF replaces a borate's OH, and 6 (47%) off on average for the rest. Against the NBS tables (Wagman et al., J. Phys. Chem. Ref. Data 11, Suppl. 2, 1982), ωB97M-V in SMD hydrates a lone HF 14 kJ/mol (43%) too weakly, and a water 4 kJ/mol (16%) too strongly, which by itself makes the side with HF too high.", "smiles": "F + O[Si](O)(F)O[SiH3] >> O[SiH3] + O[Si](O)(F)F", "free_energy_at_25_C_kJ_per_mol": {"ωB97M-V": -25.3, "PBE0-D3(BJ)": -23.9, "r²SCAN-D4": -28.9, "LC-ωPBE-D3(BJ)": -22.0, "CCSD(T)": -24.2, "ωB97M-V in C-PCM": -21.9}, "energy_without_thermal_terms_by_ωB97M-V_kJ_per_mol": -19.7}, "other_saddles_or_held_points": {"about": "These are the structures' own B3LYP-D4 energies, with no thermal terms, above the reactants' complex. None is on the paths above.", "list": [{"between": ["the products' complex", "intermediate 1"], "is_a_saddle": true, "energy_kJ_per_mol": 44.3, "changing_bonds_ang": ["Si–O 2.17", "O–H 1.04", "O–H 1.50"]}, {"between": ["intermediate 2", "an adduct"], "is_a_saddle": true, "energy_kJ_per_mol": 46.6, "changing_bonds_ang": ["O–H 1.34", "O–H 1.29", "O–H 1.14", "O–H 1.11"]}]}, "starts_in_the_search": 9017, "series": ["Si–OSiH₃, with OH or F on the centre, in which what changes is the number of F groups on the centre", "Si(OH)₂F–OSiH₃ with each etchant"], "structures_ang": {"the separate cluster": ["O -0.941 -0.602 2.108", "Si -0.196 0.343 1.020", "O 1.367 0.497 1.417", "F -0.907 1.789 1.046", "O -0.298 -0.211 -0.478", "Si 0.208 -0.415 -2.037", "H -1.900 -0.738 2.070", "H 1.624 0.772 2.311", "H -0.472 0.583 -2.893", "H -0.159 -1.785 -2.459", "H 1.676 -0.231 -2.105"], "the reactants' complex": ["O -0.166 -1.786 -2.285", "Si -0.527 -0.214 -2.387", "O -1.973 0.132 -1.756", "F -0.685 0.179 -3.944", "O 0.685 0.675 -1.799", "Si 1.362 2.121 -1.391", "F -1.216 -3.148 0.942", "C 0.065 2.760 2.520", "C -0.328 1.445 1.915", "O -1.632 1.242 1.888", "O 0.486 0.628 1.489", "O 2.234 -2.399 -1.206", "O -2.579 -0.887 0.648", "O 0.855 -2.018 1.136", "H 0.732 -2.048 -1.961", "H -2.225 -0.258 -0.877", "H 1.753 2.832 -2.632", "H 2.562 1.858 -0.569", "H 0.388 2.946 -0.640", "H 1.397 -2.129 0.317", "H -0.211 2.757 3.587", "H -0.493 3.575 2.037", "H 1.144 2.921 2.417", "H -1.891 0.370 1.456", "H 2.955 -1.782 -1.408", "H 2.606 -3.286 -1.339", "H -3.524 -1.002 0.835", "H -2.160 -1.774 0.774", "H 0.656 -1.052 1.219", "H -0.267 -2.658 1.017"], "saddle 1": ["O 2.620 0.714 -0.706", "Si 1.548 -0.093 -1.659", "O 0.446 -1.018 -0.878", "F 2.534 -1.271 -2.190", "O 1.084 0.595 -3.048", "Si 0.122 1.827 -3.602", "F 0.262 1.717 -0.810", "C -3.539 0.721 1.571", "C -2.245 0.703 0.814", "O -1.906 1.819 0.238", "O -1.555 -0.327 0.719", "O 1.338 -2.495 1.118", "O 3.314 -0.910 1.547", "O -0.661 -2.052 2.626", "H 2.211 1.508 -0.321", "H -0.295 -0.600 -0.359", "H 0.173 1.716 -5.081", "H 0.653 3.151 -3.214", "H -1.282 1.662 -3.167", "H -1.224 -2.830 2.761", "H -3.544 -0.063 2.338", "H -4.351 0.512 0.854", "H -3.724 1.708 2.016", "H -0.958 1.751 -0.243", "H 1.005 -2.054 0.274", "H 2.133 -1.908 1.405", "H 3.177 -0.262 0.820", "H 3.263 -0.392 2.366", "H -1.164 -1.459 2.015", "H 0.562 -2.369 1.796"], "intermediate 1": ["O -2.312 0.691 -0.170", "Si -2.069 -0.871 -0.759", "O -2.158 -2.203 0.255", "F -3.720 -1.002 -1.165", "O -1.611 -1.065 -2.339", "Si -0.216 -0.982 -3.206", "F -0.412 -0.701 -0.250", "C 3.812 1.683 -0.677", "C 2.383 1.404 -0.330", "O 1.567 2.286 -0.056", "O 2.070 0.123 -0.353", "O -0.033 0.346 3.171", "O -0.635 1.930 1.287", "O -0.867 -2.160 2.664", "H -1.328 1.455 0.696", "H -3.034 -2.614 0.294", "H 0.754 -2.017 -2.772", "H 0.412 0.356 -3.078", "H -0.569 -1.217 -4.627", "H 1.101 -0.043 -0.216", "H 3.981 1.406 -1.730", "H 4.045 2.744 -0.528", "H 4.472 1.053 -0.061", "H -3.217 1.030 -0.234", "H -0.345 -0.584 2.986", "H -0.442 0.599 4.013", "H -0.403 1.285 2.070", "H 0.203 2.045 0.733", "H -1.313 -2.206 1.782", "H -0.117 -2.771 2.601"], "saddle 2": ["O 1.633 -1.881 -2.044", "Si 1.455 -0.230 -2.127", "O 1.685 0.762 -0.815", "F 3.055 0.005 -2.624", "O -0.307 -0.504 -1.681", "Si -0.978 -1.836 -0.923", "F 0.912 0.483 -3.499", "C -1.340 -0.217 3.037", "C -0.109 0.115 2.251", "O 0.983 -0.479 2.670", "O -0.124 0.863 1.266", "O -1.839 1.308 -2.124", "O -2.263 2.188 0.264", "O 3.159 -0.041 1.312", "H 2.533 -2.205 -2.193", "H 0.954 0.826 -0.161", "H -0.191 -2.211 0.270", "H -1.095 -2.982 -1.851", "H -2.333 -1.402 -0.509", "H -1.058 0.421 -1.926", "H -1.692 -1.209 2.707", "H -1.113 -0.282 4.110", "H -2.129 0.521 2.847", "H -3.095 1.849 0.630", "H -2.054 1.715 -1.212", "H -1.418 2.003 -2.658", "H 1.810 -0.257 2.113", "H -1.545 1.693 0.734", "H 3.691 0.679 1.685", "H 2.813 0.303 0.452"], "intermediate 2": ["O 1.607 -1.885 -2.015", "Si 1.508 -0.237 -2.125", "O 1.694 0.752 -0.818", "F 3.099 -0.033 -2.609", "O -0.325 -0.509 -1.680", "Si -1.022 -1.847 -0.917", "F 0.945 0.457 -3.489", "C -1.324 -0.245 3.016", "C -0.099 0.097 2.225", "O 1.004 -0.464 2.660", "O -0.129 0.824 1.225", "O -1.879 1.390 -2.176", "O -2.304 2.215 0.327", "O 3.190 0.009 1.327", "H 2.490 -2.261 -2.148", "H 0.964 0.808 -0.159", "H -0.222 -2.210 0.267", "H -1.133 -2.977 -1.861", "H -2.369 -1.387 -0.513", "H -0.963 0.300 -1.906", "H -1.647 -1.256 2.714", "H -1.101 -0.272 4.091", "H -2.132 0.464 2.799", "H -3.125 1.856 0.698", "H -2.094 1.774 -1.279", "H -1.433 2.096 -2.671", "H 1.830 -0.232 2.108", "H -1.579 1.689 0.743", "H 3.699 0.743 1.705", "H 2.851 0.339 0.462"], "saddle 3": ["O 0.361 -0.215 -2.003", "Si 1.472 -1.294 -1.486", "O 2.618 -0.908 -0.411", "F 2.439 -1.362 -2.815", "O 0.088 -1.391 0.243", "Si -0.822 -2.696 0.751", "F 1.017 -2.849 -1.542", "C -1.179 2.549 2.947", "C -1.150 1.601 1.789", "O -2.220 1.622 1.035", "O -0.186 0.863 1.550", "O 2.270 -0.230 2.183", "O -2.174 0.168 -1.093", "O 0.685 1.104 -4.299", "H 0.531 0.246 -2.871", "H 2.420 -0.705 0.541", "H -1.698 -3.167 -0.343", "H -1.642 -2.238 1.897", "H 0.086 -3.785 1.174", "H -0.094 -0.505 0.669", "H -1.150 3.580 2.560", "H -2.122 2.432 3.502", "H -0.320 2.379 3.608", "H -1.256 0.019 -1.434", "H 2.977 0.373 2.459", "H 1.456 0.316 2.166", "H -2.148 1.015 0.210", "H -2.640 0.642 -1.800", "H 1.277 1.865 -4.191", "H 1.100 0.571 -4.997"], "the products' complex": ["O -0.746 -2.250 0.747", "Si -1.267 -1.970 -0.746", "O -0.111 -2.042 -1.852", "F -2.378 -3.037 -1.184", "O 2.078 -0.532 -1.590", "Si 3.448 -0.598 -2.534", "F -2.046 -0.567 -0.793", "C -0.915 3.174 -0.280", "C 0.061 2.038 -0.239", "O 0.738 1.700 -1.211", "O 0.119 1.422 0.926", "O 1.580 -0.697 1.155", "O -2.191 -1.624 2.785", "O -2.195 1.071 2.530", "H -1.333 -2.033 1.552", "H 0.729 -1.514 -1.764", "H 3.165 -0.096 -3.901", "H 3.842 -2.023 -2.582", "H 4.530 0.216 -1.928", "H -3.104 -1.940 2.695", "H -0.819 3.795 0.622", "H -1.934 2.752 -0.286", "H -0.767 3.776 -1.184", "H 1.622 0.348 -1.435", "H 0.746 0.609 0.955", "H 1.998 -0.796 0.274", "H 0.869 -1.373 1.155", "H -2.248 -0.632 2.743", "H -1.387 1.264 2.011", "H -2.083 1.559 3.360"], "saddle 4": ["O -0.688 -3.328 -1.150", "Si 0.176 -1.952 -0.990", "O -0.567 -0.497 -1.217", "F 0.977 -2.056 -2.416", "O 1.477 -1.911 0.003", "Si 1.816 -2.103 1.617", "F -0.939 -1.902 0.901", "C -2.631 2.197 2.147", "C -2.056 1.035 1.418", "O -1.862 1.181 0.153", "O -1.767 -0.022 2.039", "O 3.178 0.095 -1.367", "O -0.220 3.341 -1.137", "O 0.972 1.212 -2.533", "H -1.290 -3.528 -0.417", "H -0.065 0.131 -1.820", "H 1.258 -3.374 2.127", "H 3.295 -2.140 1.708", "H 1.313 -0.956 2.405", "H -1.349 -0.917 1.454", "H -1.836 2.956 2.248", "H -3.443 2.644 1.555", "H -2.981 1.899 3.141", "H -1.368 0.411 -0.336", "H 3.591 0.657 -0.693", "H 1.846 0.894 -2.188", "H -0.869 2.832 -0.624", "H 0.241 2.655 -1.665", "H 1.033 1.175 -3.500", "H 2.758 -0.629 -0.864"]}, "run_times": ["search by a learned potential (OrbMol-v2) plus a model of solvation (30 atoms): 951 s on 32 vCPUs (AMD EPYC).", "convergence of saddles, with the descents to their ends, by B3LYP-D4 in C-PCM water, in PySCF, 7 runs (30 atoms): 828 to 2,342 s each on 16 vCPUs (AMD EPYC, Intel Xeon).", "relaxation of the lowest candidates by B3LYP-D4 in C-PCM water, in PySCF, 6 runs (30 atoms): 45 to 807 s each on 16 vCPUs (AMD EPYC, Intel Xeon).", "vibrations by B3LYP-D4 in C-PCM water, in PySCF, 9 runs (30 atoms): 553 to 1,066 s each on 32 vCPUs (AMD EPYC, Intel Xeon).", "def2-TZVPD single points in PySCF, in four functionals in SMD water, and in ωB97M-V also in C-PCM and a vacuum, 11 runs (30 atoms): 612 to 873 s each on 8 vCPUs (AMD EPYC, Intel Xeon).", "search by a learned potential (OrbMol-v2) plus a model of solvation, 3 runs (11 to 19 atoms): 97 to 799 s each on 16 vCPUs (AMD EPYC).", "relaxation of the lowest candidates by B3LYP-D4 in C-PCM water, in PySCF, 6 runs (2 to 19 atoms): 12 to 236 s each on 4 vCPUs (AMD EPYC, Intel Xeon).", "vibrations by B3LYP-D4 in C-PCM water, in PySCF, 4 runs (2 to 11 atoms): 7 to 245 s each on 4 vCPUs (AMD EPYC).", "vibrations by B3LYP-D4 in C-PCM water, in PySCF, 2 runs (19 atoms): 214 to 224 s each on 16 vCPUs (AMD EPYC).", "def2-TZVPD single points in PySCF, in four functionals in SMD water, and in ωB97M-V also in C-PCM and a vacuum, 6 runs (2 to 19 atoms): 11 to 358 s each on 4 vCPUs (AMD EPYC).", "search by a learned potential (OrbMol-v2) plus a model of solvation, 3 runs (2 to 7 atoms): 11 to 118 s each on 4 vCPUs (AMD EPYC)."]}